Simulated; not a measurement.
{"series": "decomposition of an adsorbed fragment, as the crystal changes (reaction: PH₂* → PH* + H*; face: (001)-2×1; cover of the other sites: none; site: neighbouring atoms of two dimers in one row; other atom's group: H)", "what_changes": "the crystal", "about": "These values are gathered from the members' own records, and the series may have further members that aren't given here. A pair of members is compared in the methods that have both. The methods disagree on it if two put it in opposite orders, each by more than any stated margin, and it's otherwise too close to tell if one is within that margin. Signs are counted likewise. A percentage is null where the mean size is within the margin. Agreement between methods doesn't show that they're right.", "quantities": [{"quantity": "the barrier from the lowest earlier minimum on the surface to the saddle, in eV", "methods_and_checks": ["Plane-wave PAW DFT on slabs in the DFT code, with no zero-point terms. A learned potential proposed the structures, r²SCAN+rVV10 converged them, and any other method is a single point on those. This sort of step missed our check against measurements. Against a barrier that we estimated from the measured lifetime of SiH₃ on Si(001) and an assumed prefactor, with zero-point terms added and the lowest of our mechanisms, r²SCAN+rVV10 was 0.34 eV too low (36% of its size). On the same structures the error was 0.34 eV (37%) in HSE06-D3(BJ), 0.53 eV (56%) in rev-vdW-DF2, 0.40 eV (43%) in RPBE. RPBE has no dispersion term, so can put a state that dispersion binds, as it does a large adsorbed molecule, far too high. The methods' agreement is therefore also counted without it."], "members": [{"member": "Ge, at neighbouring atoms of two dimers in one row (Ge–PH₂ and Ge–H)", "r²SCAN+rVV10": 0.83, "HSE06-D3(BJ)": 0.95, "rev-vdW-DF2": 0.79, "RPBE": 0.87}, {"member": "Si, at neighbouring atoms of two dimers in one row (Si–PH₂ and Si–H)", "note": "Its own record lists a doubt. ", "r²SCAN+rVV10": 0.73, "HSE06-D3(BJ)": 0.8, "rev-vdW-DF2": 0.6, "RPBE": 0.72}], "agreement": {"margin": 0.03, "all methods but RPBE": {"on_each_member's_sign": {"agree": 2, "disagree": 0}, "on_each_pair's_order": {"agree": 1, "disagree": 0}}, "all methods": {"on_each_member's_sign": {"agree": 2, "disagree": 0}, "on_each_pair's_order": {"agree": 1, "disagree": 0}}, "HSE06-D3(BJ) against r²SCAN+rVV10": {"on_each_member's_sign": {"agree": 2, "disagree": 0}, "on_each_pair's_order": {"agree": 1, "disagree": 0}, "mean_difference": 0.095, "mean_absolute_difference_as_percent_of_the_mean_size": 12.2, "mean_absolute_difference_in_changes_between_members_as_percent_of_their_mean_size": 50.0}, "rev-vdW-DF2 against r²SCAN+rVV10": {"on_each_member's_sign": {"agree": 2, "disagree": 0}, "on_each_pair's_order": {"agree": 1, "disagree": 0}, "mean_difference": -0.085, "mean_absolute_difference_as_percent_of_the_mean_size": 10.9, "mean_absolute_difference_in_changes_between_members_as_percent_of_their_mean_size": 90.0}, "RPBE against r²SCAN+rVV10": {"on_each_member's_sign": {"agree": 2, "disagree": 0}, "on_each_pair's_order": {"agree": 1, "disagree": 0}, "mean_difference": 0.015, "mean_absolute_difference_as_percent_of_the_mean_size": 3.2, "mean_absolute_difference_in_changes_between_members_as_percent_of_their_mean_size": 50.0}}}, {"quantity": "the largest rise on the whole way from the reactants to the products, any desorption included, in eV", "methods_and_checks": ["Plane-wave PAW DFT on slabs in the DFT code, with no zero-point terms. A learned potential proposed the structures, r²SCAN+rVV10 converged them, and any other method is a single point on those. This sort of step missed our check against measurements. Against a barrier that we estimated from the measured lifetime of SiH₃ on Si(001) and an assumed prefactor, with zero-point terms added and the lowest of our mechanisms, r²SCAN+rVV10 was 0.34 eV too low (36% of its size). On the same structures the error was 0.34 eV (37%) in HSE06-D3(BJ), 0.53 eV (56%) in rev-vdW-DF2, 0.40 eV (43%) in RPBE. RPBE has no dispersion term, so can put a state that dispersion binds, as it does a large adsorbed molecule, far too high. The methods' agreement is therefore also counted without it."], "members": [{"member": "Ge, at neighbouring atoms of two dimers in one row (Ge–PH₂ and Ge–H)", "r²SCAN+rVV10": 0.83, "HSE06-D3(BJ)": 0.95, "rev-vdW-DF2": 0.79, "RPBE": 0.87}, {"member": "Si, at neighbouring atoms of two dimers in one row (Si–PH₂ and Si–H)", "note": "Its own record lists a doubt. ", "r²SCAN+rVV10": 0.73, "HSE06-D3(BJ)": 0.8, "rev-vdW-DF2": 0.6, "RPBE": 0.72}], "agreement": {"margin": 0.03, "all methods but RPBE": {"on_each_member's_sign": {"agree": 2, "disagree": 0}, "on_each_pair's_order": {"agree": 1, "disagree": 0}}, "all methods": {"on_each_member's_sign": {"agree": 2, "disagree": 0}, "on_each_pair's_order": {"agree": 1, "disagree": 0}}, "HSE06-D3(BJ) against r²SCAN+rVV10": {"on_each_member's_sign": {"agree": 2, "disagree": 0}, "on_each_pair's_order": {"agree": 1, "disagree": 0}, "mean_difference": 0.095, "mean_absolute_difference_as_percent_of_the_mean_size": 12.2, "mean_absolute_difference_in_changes_between_members_as_percent_of_their_mean_size": 50.0}, "rev-vdW-DF2 against r²SCAN+rVV10": {"on_each_member's_sign": {"agree": 2, "disagree": 0}, "on_each_pair's_order": {"agree": 1, "disagree": 0}, "mean_difference": -0.085, "mean_absolute_difference_as_percent_of_the_mean_size": 10.9, "mean_absolute_difference_in_changes_between_members_as_percent_of_their_mean_size": 90.0}, "RPBE against r²SCAN+rVV10": {"on_each_member's_sign": {"agree": 2, "disagree": 0}, "on_each_pair's_order": {"agree": 1, "disagree": 0}, "mean_difference": 0.015, "mean_absolute_difference_as_percent_of_the_mean_size": 3.2, "mean_absolute_difference_in_changes_between_members_as_percent_of_their_mean_size": 50.0}}}, {"quantity": "the reaction energy, in eV", "methods_and_checks": ["Plane-wave PAW DFT on slabs in the DFT code, with no zero-point terms. A learned potential proposed the structures, r²SCAN+rVV10 converged them, and any other method is a single point on those. This sort of step missed our check against measurements. Against a barrier that we estimated from the measured lifetime of SiH₃ on Si(001) and an assumed prefactor, with zero-point terms added and the lowest of our mechanisms, r²SCAN+rVV10 was 0.34 eV too low (36% of its size). On the same structures the error was 0.34 eV (37%) in HSE06-D3(BJ), 0.53 eV (56%) in rev-vdW-DF2, 0.40 eV (43%) in RPBE. RPBE has no dispersion term, so can put a state that dispersion binds, as it does a large adsorbed molecule, far too high. The methods' agreement is therefore also counted without it."], "members": [{"member": "Ge, at neighbouring atoms of two dimers in one row (Ge–PH₂ and Ge–H)", "r²SCAN+rVV10": -0.07, "HSE06-D3(BJ)": -0.04, "rev-vdW-DF2": -0.02, "RPBE": 0.1}, {"member": "Si, at neighbouring atoms of two dimers in one row (Si–PH₂ and Si–H)", "note": "Its own record lists a doubt. ", "r²SCAN+rVV10": -1.15, "HSE06-D3(BJ)": -1.07, "rev-vdW-DF2": -1.15, "RPBE": -1.09}], "agreement": {"margin": 0.03, "all methods but RPBE": {"on_each_member's_sign": {"agree": 1, "disagree": 0, "too_close_to_tell": 1}, "on_each_pair's_order": {"agree": 1, "disagree": 0}}, "all methods": {"on_each_member's_sign": {"agree": 1, "disagree": 1}, "on_each_pair's_order": {"agree": 1, "disagree": 0}}, "HSE06-D3(BJ) against r²SCAN+rVV10": {"on_each_member's_sign": {"agree": 2, "disagree": 0}, "on_each_pair's_order": {"agree": 1, "disagree": 0}, "mean_difference": 0.055, "mean_absolute_difference_as_percent_of_the_mean_size": 9.0, "mean_absolute_difference_in_changes_between_members_as_percent_of_their_mean_size": 4.6}, "rev-vdW-DF2 against r²SCAN+rVV10": {"on_each_member's_sign": {"agree": 1, "disagree": 0, "too_close_to_tell": 1}, "on_each_pair's_order": {"agree": 1, "disagree": 0}, "mean_difference": 0.025, "mean_absolute_difference_as_percent_of_the_mean_size": 4.1, "mean_absolute_difference_in_changes_between_members_as_percent_of_their_mean_size": 4.6}, "RPBE against r²SCAN+rVV10": {"on_each_member's_sign": {"agree": 1, "disagree": 1}, "on_each_pair's_order": {"agree": 1, "disagree": 0}, "mean_difference": 0.115, "mean_absolute_difference_as_percent_of_the_mean_size": 18.9, "mean_absolute_difference_in_changes_between_members_as_percent_of_their_mean_size": 10.2}}}]}